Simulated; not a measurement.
{"film": "amorphous In–Ga oxide (In:Ga = 3:1)", "defect": "one added H", "series": "Added H atoms in amorphous In–Ga oxide (In:Ga = 3:1), from site to site", "method": "Plane-wave PAW DFT in our DFT code, at the one k-point (¼, ¼, ¼) and at the film's own fixed lattice. r²SCAN found the structures, with the middle of a smooth cutoff at 330 eV in the searches and then at 540 eV. HSE06, DD-PBE0 and HISS are single points at those structures, at 510 eV. DD-PBE0 has 1/ε∞ = 0.255 of exact exchange, by the film's calculated ε∞, and HISS is a double range-separated hybrid. An even number of electrons was relaxed without spin, and then tested for a lower magnetic state in r²SCAN, but in the hybrids only at saddles with a narrow gap. \"HSE06, relaxed\" is no single point, but has each structure converged again in HSE06. At each charge DFT relaxed starting structures about the site, and for a full shell that stayed there a learned potential proposed more. The lowest form at the site was taken, which needn't be the lowest in the cell. Where hops were searched, it then settled, step by step, into any lower minimum that it reaches with its electrons kept, either over less than 0.2 eV or, if that minimum is no hop away, by a way no higher than its lowest hop. Values are for the settled form unless they say otherwise. H was searched throughout one sphere, of radius 3.5 Å about an O, so its forms lie at different places. At +1 it's a hydroxyl. At −1 it was searched as H⁻ on metal, and separately as a hydroxyl beside two electrons that metals trap within 4.2 Å of the H, and a level takes the lower of those in each method unless it says otherwise. That second search mostly began by drawing two metals together as the O between them made way. It had no learned potential, hops or settling, so how fast its form arises is unknown, and charge 0 wasn't started from it. A formation energy has the Fermi level at the conduction edge, counts O from ½O₂ and H from ½H₂ at rest, and has Kumagai and Oba's correction for a charge's images. A level (q/q′) is the Fermi level at which those charges tie. Levels are counted from the same method's conduction edge in the perfect cell, with its atoms at rest, so a negative one is in the gap and a positive one in the band. That edge is at Γ, from a 2×2×2 mesh. Electrons that spread over more than a quarter of the atoms are the band's, and give no value. Atoms' shares and charges, lengths and harmonic wavenumbers are r²SCAN's. A free energy adds the ideal gas and three modes for each atom that comes or goes, and no other change in the film's vibrations or edges. To see whether the glass itself had relaxed, each full shell's form was undone, with any missing O put back in the best of up to 25 holes. A form one hop away wasn't, and may include such a gain. It's the end of one of the lowest few hops, and others may end lower. In, Ga and Zn count as bonded to O within 2.65, 2.35 and 2.5 Å, and to H within 2.45, 2.2 and 2.25. A bond to O is broken or made if it passes that by 0.15 Å on both sides. Coordinates are in Å from the O, the vacant site, the H or the middle of two H.", "film's_making": "The film is modelled by 8 cubic, periodic and stoichiometric cells of 180 atoms, with no surface and no hydrogen of their own. A learned potential cooled each from a melt, at 10 K/ps from 1,900 to 700 K, at no pressure. r²SCAN relaxed the cells to zero pressure, though a cube keeps a shear stress of about 1 GPa, and aged them: it put a vacancy (neutral, and +2) or a proton at each O, or a hydride beside each metal atom, relaxed, undid that and relaxed again, and kept any form that was over 0.04 eV lower with no O–O or metal–metal bond. A wider search can still find lower ones. A sputtered or ALD film isn't made so, and its structure may differ.", "known_errors": "At 34 sites r²SCAN's search was repeated with twice the effort and another seed. Of their 60 forms, 49 kept their energy within 0.05 eV. Seven came out lower, by up to 0.4 eV (about 30% of r²SCAN's gap), and four higher, by up to 0.75. Forms in five compositions were relaxed again in cells eight times as large, in r²SCAN at the lower cutoff and with no new search. Some bare vacancies then gave their electrons to the band, and fell by 0.4 to 1.5 eV (30% of r²SCAN's gap or more), so the small cell can hold forms that a film wouldn't. They were all three neutral ones whose filled level lay within 0.3 eV of the conduction edge, three of 13 from there to 0.7, and seven of nine at +1 within 0.6, but none of 13 deeper forms. With electrons kept at the defect, 39 levels moved by 0.05 eV (root mean square; 4% of that gap), and 81 formation energies by 0.06, but 20 others, in which more than five atoms move over 0.5 Å, by 0.18 (15%). At the same structures, 16 r²SCAN levels differed in VASP by 0.04 eV, and 40 formation energies by 0.07 (root mean squares; 3 and 5% of the gap). From each method's conduction edge, 29 levels lay on average 0.57 eV higher in r²SCAN than in the RPA with G₀W₀'s edge, and 0.40 higher in HSE06 (19 and 14% of G₀W₀'s gap). DD-PBE0's and HISS's differed from the RPA's by 2 and 5% of it (root mean squares), though their gaps are 17% wider. Those tests were made before the hydroxyl was searched at −1. With about twice the starts its energy stayed within 0.05 eV at 17 of 24 sites, fell at six, by up to 0.3 eV (about 25% of r²SCAN's gap), and rose at one, by 0.4. A site then also starts from the whole cell's other minima, which lowered about one in eight, by a median of 0.3 eV and up to 1.2. Others may be missed by as much. In cells eight times as large, 20 forms with two electrons trapped beside one H were relaxed again too. Five of the nine whose filled level lay over r²SCAN's conduction edge or within 0.3 eV of it gave them to the band, but none of 11 deeper ones. With their electrons kept, their levels moved by 0.05 eV (root mean square; 3% of r²SCAN's gap). With the hydroxyl, 13 r²SCAN levels differed in VASP by 0.02 eV (2% of the gap), and 11 lay on average 0.57 eV over the RPA's, HSE06's 0.36 over, DD-PBE0's 0.04 under and HISS's 0.06 over (19, 12, 1 and 2% of G₀W₀'s gap). The correction for images puts its whole charge at the H, which by a model of two point charges lowers its level by about 0.02 eV.", "lab_check": "We found no measured thermodynamic level or formation energy of this defect in an amorphous film, so those and their trends with composition are unchecked. r²SCAN and HSE06 make H a shallow donor in crystalline ZnO, In₂O₃ and β-Ga₂O₃, as H or muonium is observed to be, while DD-PBE0 and HISS put its (+1/−1) level 0.3 eV under β-Ga₂O₃'s conduction edge. In dense amorphous InGaZnO₄ each method makes the lowest H⁺ stabler than the lowest H⁻ up to the conduction edge, in all eight cells, and in HSE06 no neutral atom was stable at any of 58 sites, as measured carriers and muons imply. A hydroxyl beside two trapped electrons, which was searched after that check, is stabler than the cell's lowest H⁺ at the edge in one of them in DD-PBE0 and HISS, and in none in r²SCAN or HSE06. With no bar set, H⁻'s filled level there (at the 50 or so sites where it stood out from the valence band) was on average 27% shallower in HSE06 than a measured state that grows with H but may be OH's, and 3 to 6% deeper in HISS and DD-PBE0. Five of hydrogen's harmonic wavenumbers in crystalline ZnO and In₂O₃ were 5.3% from measured ones in r²SCAN (root mean square, with the stretches' anharmonicity taken out), which just misses our bar of 5%. HSE06's gap of amorphous InGaZnO₄ is 21% under measured ones, and DD-PBE0's and HISS's are 8 to 9% over.", "cell": {"atoms": "In54 Ga18 O108", "side_Å": 13.35, "film's_density_g/cm³": 6.51}, "site": "cell 3, site 142, an O that was chosen at random, apart from its cell's others", "cell's_gap_eV": {"r²SCAN": 1.28, "HSE06": 2.26, "DD-PBE0": 3.0, "HISS": 3.2, "HSE06, relaxed": 2.31}, "calculated_static_permittivity_in_the_correction": 15.0, "charges": [{"charge": "+1", "starting_structures": "56, of which 10 went to another place or bonding", "hydrogen_is": "a hydroxyl", "hydrogen": [{"nearest_O_Å": 0.987, "next_O_Å": 1.84, "between_those_O_Å": 2.7, "nearest_O's_metals": "In at 2.12 Å (5 O), In at 2.28 Å (6 O), In at 2.30 Å (6 O)", "Bader_charge_e": 0.61}], "from_the_chosen_site_Å": 3.47, "film's_change": {"furthest_move": "O by 1.02 Å", "move_over_0.5_Å": "2 O and 1 In", "bonds_broken": "3 In–O and 1 Ga–O", "bonds_made": "3 In–O and 1 Ga–O"}, "atoms_within_3.5_Å_xyz": "H 0.00 0.00 0.00; O 0.53 -0.57 -0.60; O -0.63 0.17 1.72; O 0.50 2.16 -0.71; In 1.52 -1.58 0.97; Ga -2.43 -0.07 1.09; O -2.02 -1.75 0.23; In 1.77 0.88 -1.85; In -0.88 -2.07 -1.63; O -2.50 1.43 -0.02; In -1.23 1.87 -1.81; O 2.03 0.23 2.08; O -1.26 -0.28 -2.66; In 0.03 1.93 2.60; O 0.05 -2.58 2.11; O 3.37 0.48 -0.49; Ga 2.98 1.39 1.07", "H's_wavenumbers_cm⁻¹": [3335, 1044, 908], "formation_energy_eV": {"r²SCAN": -1.23, "HSE06": -1.04, "DD-PBE0": -0.72, "HISS": -0.63, "HSE06, relaxed": -1.0}, "of_which_the_images'_correction_in_r²SCAN_eV": 0.11, "to_add_for_a_free_energy_eV": {"for its H, against 0.05 bar of H₂": {"100 °C": 0.45}}}, {"charge": "0", "searched_without": "any start from the hydroxyl beside trapped electrons, which with one electron may be a form too, and the lowest", "starting_structures": "2, of which 2 gave electrons to the conduction band", "no_form": "r²SCAN found none here, and the hybrids weren't tried."}, {"charge": "−1", "searched_as": "H⁻ on metal", "starting_structures": "45, of which 5 went to another place or bonding and 12 gave electrons to the conduction band", "hydrogen_is": "H on metal", "hydrogen": [{"nearest_O_Å": 2.457, "its_metals": "Ga at 1.54 Å (3 O)", "Bader_charge_e": -0.37}], "from_the_chosen_site_Å": 2.7, "film's_change": {"furthest_move": "Ga by 1.13 Å", "move_over_0.5_Å": "1 Ga", "bonds_broken": "1 In–O and 1 Ga–O", "bonds_made": "1 In–O"}, "atoms_within_3.5_Å_xyz": "H 0.00 0.00 0.00; Ga -0.30 -0.82 1.27; O 0.12 -0.96 -2.26; O 1.78 1.77 -0.78; O -1.50 2.00 -1.08; O 0.05 0.46 2.73; O -2.14 -0.66 1.74; O 0.44 -2.52 1.34; Ga 0.24 2.67 -1.37; In 1.78 0.26 -2.42; Ga 2.71 1.21 0.79; O 2.53 -0.32 1.75; O 2.55 -1.38 -1.10; O -2.70 -1.24 -1.20; Ga -1.64 -0.91 -2.61; O -0.14 3.28 0.92; In 2.47 -2.28 0.89", "H's_wavenumbers_cm⁻¹": [2050, 638, 591], "highest_filled_Kohn–Sham_level_with_over_8%_on_H,_where_near_or_over_the_valence_edge_eV": {"r²SCAN": -1.07, "HSE06": -2.01, "DD-PBE0": -2.74, "HISS": -2.91, "HSE06, relaxed": -2.06}, "formation_energy_eV": {"r²SCAN": 1.35, "HSE06": 1.23, "DD-PBE0": 0.89, "HISS": 0.79, "HSE06, relaxed": 1.18}, "of_which_the_images'_correction_in_r²SCAN_eV": 0.09, "to_add_for_a_free_energy_eV": {"for its H, against 0.05 bar of H₂": {"100 °C": 0.32, "250 °C": 0.43}}}, {"charge": "−1", "searched_as": "a hydroxyl beside two trapped electrons", "starting_structures": "91, of which 59 gave electrons to the conduction band, 5 trapped their charge elsewhere in the film and 4 went to another place or bonding", "hydrogen_is": "a hydroxyl", "hydrogen": [{"nearest_O_Å": 0.968, "next_O_Å": 2.55, "between_those_O_Å": 2.82, "nearest_O's_metals": "In at 2.14 Å (6 O), In at 2.31 Å (6 O)", "Bader_charge_e": 0.57}], "trapped_electrons": {"of_the_highest_filled_level": "In with 4 O has 17% (and gains 0.50 e), Ga with 3 O has 15% (and gains 0.43 e)", "closest_of_those_metals": "In–Ga at 2.75 Å, against 3.22 in the perfect film"}, "from_the_chosen_site_Å": 2.79, "film's_change": {"furthest_move": "O by 0.91 Å", "move_over_0.5_Å": "1 O", "bonds_broken": "1 In–O and 1 Ga–O"}, "atoms_within_3.5_Å_xyz": "H 0.00 0.00 0.00; O 0.06 0.00 0.97; O 0.10 2.53 -0.27; In 0.91 1.83 1.68; O -1.82 -1.81 0.83; O 1.86 0.79 -1.85; Ga -1.63 2.12 -0.69; O -1.26 1.11 -2.20; Ga -0.09 -2.51 1.31; In -1.95 0.00 2.10; O -2.70 1.07 0.36; Ga 2.96 0.36 -0.34; O 2.83 -1.20 0.55; Ga 0.46 1.82 -2.52; O 2.82 1.79 0.78", "H's_wavenumbers_cm⁻¹": [3711, 741, 608], "trapped_electrons'_Kohn–Sham_level_eV": {"r²SCAN": 0.21, "HSE06": -0.13, "DD-PBE0": -0.77, "HISS": -0.46, "HSE06, relaxed": -0.51}, "formation_energy_eV": {"r²SCAN": 1.47, "HSE06": 1.35, "DD-PBE0": 1.06, "HISS": 1.22, "HSE06, relaxed": 1.27}, "of_which_the_images'_correction_in_r²SCAN_eV": 0.08, "to_add_for_a_free_energy_eV": {"for its H, against 0.05 bar of H₂": {"100 °C": 0.43}}, "relaxed_at_+1,_in_r²SCAN_at_the_lower_cutoff": {"over_the_form_given_at_+1_eV": 0.97, "film's_furthest_atom_from_its_first_place_Å": 0.28}}], "level_(+1/−1)_from_the_conduction_edge_eV": {"r²SCAN": 1.29, "HSE06": 1.13, "DD-PBE0": 0.81, "HISS": 0.71, "HSE06, relaxed": 1.09}, "that_level_with_each_form_at_−1_eV": {"searched as H⁻ on metal": {"r²SCAN": 1.29, "HSE06": 1.13, "DD-PBE0": 0.81, "HISS": 0.71, "HSE06, relaxed": 1.09}, "searched as a hydroxyl beside two trapped electrons": {"r²SCAN": 1.35, "HSE06": 1.2, "DD-PBE0": 0.89, "HISS": 0.93, "HSE06, relaxed": 1.13}}, "stable_charge_at_the_conduction_edge,_before_any_hop": {"r²SCAN": "+1", "HSE06": "+1", "DD-PBE0": "+1", "HISS": "+1", "HSE06, relaxed": "+1"}, "those_methods_agree_on_it": true, "notes": ["In the second form at −1, in r²SCAN and HSE06, the highest filled level lies over the conduction edge or within 0.3 eV of it, so in a larger cell the band may take its electrons."], "note_on_the_runs": "A run of rough relaxations has up to four, with the time of all and the steps of the longest.", "run_times": ["rough r²SCAN relaxations of a search, in our DFT code, 30 runs (180 to 181 atoms): 38 to 687 s each on 8 vCPUs (AMD EPYC, Intel Xeon).", "relaxations with a learned potential, and not DFT, 2 runs (181 atoms): 8 s each on one shared H100.", "rough r²SCAN relaxations of a search, in our DFT code, 28 runs (180 to 181 atoms): 95 to 3,070 s each on 4 vCPUs (AMD EPYC, Intel Xeon).", "r²SCAN relaxation and single point, in our DFT code, 5 runs (180 to 181 atoms): 208 to 524 s each on 8 vCPUs (AMD EPYC, Intel Xeon).", "single points in HSE06, DD-PBE0, HISS, with the search for lower states, in our DFT code, 3 runs (180 to 181 atoms): 661 to 824 s each on 16 vCPUs (AMD EPYC).", "HSE06 relaxation and single point, in our DFT code, 3 runs (180 to 181 atoms): 407 to 591 s each on 16 vCPUs (AMD EPYC).", "r²SCAN force constants by finite differences, in our DFT code, 3 runs (181 atoms): 230 to 883 s each on 8 vCPUs (AMD EPYC, Intel Xeon).", "the molecule H₂ in each method, in our DFT code (2 atoms): 44 s on one H200.", "single points in HSE06, DD-PBE0, HISS, with the search for lower states, in our DFT code (181 atoms): 56 s on one H100.", "HSE06 relaxation and single point, in our DFT code (181 atoms): 26 s on one H100.", "single points in r²SCAN, HSE06, DD-PBE0, HISS, with the search for lower states, in our DFT code (180 atoms): 4,662 s on 32 vCPUs (Intel Xeon).", "single points in HSE06, with the search for lower states, in our DFT code (180 atoms): 46 s on one H100."]}